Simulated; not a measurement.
{"formula": "Sr2PtScO6", "space_group": "C2/m", "property": "relaxed structure and formation energy", "method": {"name": "r²SCAN", "program": "our DFT code", "known_error": "On oxides and halides in our tests, it missed measured formation enthalpies by 0.07 eV per atom and volumes by 1% on average. Its competing phases and elements may have used any of our builds. Put on one zero, their energies agreed within 0.13 meV per atom in nine of ten, but about one magnetic run in fifty ended in another state."}, "notes": ["The values with spin–orbit coupling rest on a further run, with no atom moved and the spins started along c. All the others leave it out. In our tests on six compounds, our DFT code and VASP differed by 0.01 eV per atom on average in the coupling's effect on the formation energy.", "The hull is built from a list of measured and predicted phases of these elements, in the same method. Most of those were relaxed by a learned potential and then loosely by DFT, which in a few left the potential's cell as it was.", "In our tests the cohesive energies of 22 transition metals missed by 0.4 eV per atom on average, and a compound carries its elements' errors in proportion.", "The states at the Fermi level are averaged over about 0.1 eV.", "A label such as O1 counts that element's sites, in the structure's order.", "Without a U, r²SCAN can turn an insulating oxide or halide with moments into a metal.", "The magnetic orders were compared without spin–orbit coupling, which is strong on Pt, and can change which is lowest.", "r²SCAN can give a metal moments that are too large, or that the real one lacks, and can choose the wrong order."], "caution": "Some of these results are doubtful; see the notes after them.", "structure": {"cell": {"a": 9.77, "b": 5.634, "c": 5.691, "beta": 125.46}, "sites": [["Sr", "4i", 0.2508, 0, 0.7542], ["Pt", "2a", 0, 0, 0], ["Sc", "2d", 0, 0.5, 0.5], ["O", "4i", 0.2439, 0, 0.2995], ["O", "8j", 0.0294, 0.2448, 0.7857]], "relaxed_in": "r²SCAN", "before_relaxation": {"source": "a guess, made by putting other elements into another crystal's structure, and relaxing or resizing it with learned potentials", "space_group": "C2/m", "cell": {"a": 9.797, "b": 5.643, "c": 5.694, "beta": 125.38}, "sites": [["Sr", "4i", 0.2505, 0, 0.7533], ["Pt", "2a", 0, 0, 0], ["Sc", "2d", 0, 0.5, 0.5], ["O", "4i", 0.2439, 0, 0.2972], ["O", "8j", 0.0282, 0.2443, 0.7848]]}}, "values": {"formation_energy_eV_per_atom": -2.519, "energy_above_hull_meV_per_atom": 0, "cohesive_energy_eV_per_atom": 5.55, "band_gap_eV": 0.0, "states_at_fermi_level_per_eV_per_atom": 0.38, "unenhanced_sommerfeld_coefficient_mJ_per_K2_per_mol_of_atoms": 0.89, "density_g_per_cm3": 6.65, "volume_Å3_per_atom": 12.76, "magnetic_order": "ferromagnetic", "kind_of_order_is_decided_in_this_method": true, "net_moment_μB_per_formula_unit": 1.0, "formation_energy_with_spin_orbit_eV_per_atom": -2.539, "band_gap_with_spin_orbit_eV": 0.0, "states_at_fermi_level_with_spin_orbit_per_eV_per_atom": 0.45, "dimensions_of_bonding": 3, "is_polar": false, "nearest_neighbours_Å": {"Pt–O": 1.97, "Sc–O": 2.06, "Sr–O": 2.55}, "neighbours": {"Sr": "12 O at 2.55 to 3.14 Å [SrO₁₂ cuboctahedron]", "Pt": "6 O at 1.97 Å [PtO₆ octahedron]", "Sc": "6 O at 2.06 Å [ScO₆ octahedron]", "O1": "1 Pt at 1.97 Å, 1 Sc at 2.06 Å (Pt–O–Sc 162°) and 4 Sr (1 at 2.55, 2 at 2.84 and 1 at 3.14 Å)", "O2": "1 Pt at 1.97 Å, 1 Sc at 2.06 Å (Pt–O–Sc 167°) and 4 Sr (2 at 2.65 to 2.66 and 2 at 2.99 to 3.01 Å)"}, "shortest_distances_of_other_pairs_Å": {"Sr–Pt": 3.45, "Sr–Sc": 3.45, "Sr–Sr": 3.97, "Pt–Sc": 3.98}, "lowest_mixture_of_other_formulas": [{"formula": "Sr4PtO6", "space_group": "R-3c", "share_of_atoms": 0.35, "formation_energy_eV_per_atom": -2.488, "structure_is_from": "the Materials Project"}, {"formula": "Sr2Pt3O9", "space_group": "I23", "share_of_atoms": 0.318, "formation_energy_eV_per_atom": -1.404, "structure_is_by_analogy": true}, {"formula": "Sc2O3", "space_group": "Ia-3", "share_of_atoms": 0.25, "formation_energy_eV_per_atom": -3.857, "structure_is_from": "the Materials Project"}, {"formula": "SrO2", "space_group": "C2/c", "share_of_atoms": 0.082, "formation_energy_eV_per_atom": -2.097, "structure_is_from": "OQMD"}], "energy_above_that_mixture_meV_per_atom": -65}, "notes_on_the_results": {"notes": ["A learned potential took the relaxation's first steps, and DFT finished it. Its relaxation looked for no distortion of lower symmetry, except any that an order of spins or orbitals brings. A separate calculation of its harmonic phonons, in the same method, gave an imaginary mode. That may mean that the crystal would distort at 0 K, but in a metal or a magnet it can also be only an error of that calculation. These values are for the structure as given.", "Through its 12 O, Sr shares faces with 6 Sr, 4 Pt and 4 Sc, and corners with 12 Sr. Through its 6 O, Pt shares faces with 8 Sr, and corners with 6 Sc. Through its 6 O, Sc shares faces with 8 Sr, and corners with 6 Pt.", "The formation energy is relative to fcc Sr (ferromagnetic in r²SCAN, unlike the real metal; the moments lower that metal by about 8 meV per Sr atom), fcc Pt, hcp Sc (ferromagnetic in r²SCAN, unlike the real metal; the moments lower that metal by about 40 meV per Sc atom) and O₂ molecules.", "The SrO₂ in the mixture lies 9 meV per atom below a measured form, which is in space group I4/mmm (COD 1010114).", "Learned potentials relaxed some other structures of this formula and put them higher, and DFT didn't calculate them, so one may still be lower. The nearest is in space group Fm-3m, and is estimated to lie about 10 meV per atom higher.", "The relaxed crystal is itself among the listed phases, one built by analogy with a form of Sr₂ScIrO₆.", "Spin–orbit coupling takes its largest spin moment from 0.33 to 0.06 μB."]}, "run_times": {"relaxation_and_ground_state": ["The learned potential PET-MAD, first guess at the structure, which DFT may not use (10 atoms): 10 s on 4 vCPUs (Intel Xeon).", "Our DFT code, r²SCAN single point, 4 runs (10 atoms): from 8 s (4×4×4 k-mesh, spin-polarised) to 16 s (6×6×6 k-mesh, spin-polarised, light settings) on 4 vCPUs, summing to 48 s.", "Our DFT code, r²SCAN single point, 8 runs (spin-polarised): from 8 s (10 atoms, 240 k-points, light settings) to 89 s (40 atoms, 200 k-points) on 16 vCPUs (AMD EPYC), summing to 3.7 min.", "Our DFT code, r²SCAN relaxation (10 atoms, 300 k-points, spin-polarised, 5 steps): 16 s on 16 vCPUs (AMD EPYC).", "Our DFT code, r²SCAN single point, 3 runs (20 atoms, spin-polarised, light settings): from 13 s to 20 s (both of those: 96 k-points) on 16 vCPUs (AMD EPYC), summing to 53 s.", "Our DFT code, r²SCAN single point with band energies, 2 runs (10 atoms, 800 k-points, spin-polarised): 21 s (bands at 47 k-points) and 32 s (bands at 418 k-points) on 16 vCPUs (AMD EPYC).", "Our DFT code, r²SCAN single point with density of states (10 atoms, 5×5×5 k-mesh, 10×10×10 k-mesh for the density of states, spin-polarised): 12 s on 16 vCPUs (AMD EPYC).", "Our DFT code, r²SCAN+SOC single point with density of states (10 atoms, 5×5×5 k-mesh, 10×10×10 k-mesh for the density of states): 1.7 min on 16 vCPUs (AMD EPYC).", "Our DFT code, r²SCAN+SOC single point with density of states (10 atoms, 5×5×5 k-mesh, 10×10×10 k-mesh for the density of states): 1.8 min on 32 vCPUs (AMD EPYC).", "Our DFT code, r²SCAN+SOC single point with density of states (10 atoms, 5×5×5 k-mesh, 10×10×10 k-mesh for the density of states): 47 s on 16 vCPUs (AMD EPYC).", "Together these used 3.2 vCPU-hours."]}}